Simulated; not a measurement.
{"molecule": "WOCl4(OH2)", "what": "The cross section and rate for the ionisation of aquatetrachlorooxotungsten by electrons, with its polarisability, in the gas", "formula": "H2Cl4O2W", "ligands": {"OH2": "aqua"}, "about": "Each species is calculated as one molecule in vacuum, in its lowest form found. Molecules are chosen to fill series, and some have never been made.", "series": ["The ions of WOCl4L (L neutral), in the gas"], "method": {"structure": "The lowest form found of the neutral, a singlet, from starts that the learned potential OrbMol-v2 proposed. It was relaxed in ωB97X-D3(BJ), in PySCF.", "cross_section": "The binary-encounter-Bethe (BEB) model of Kim and Rudd (Phys. Rev. A 50, 3954), a formula with no fitted constant, on the binding and kinetic energies of Hartree–Fock orbitals from PySCF 2.15.1. Those are in def2-TZVP. The level with the largest share (81%) of the orbital that ωB97X-D3(BJ)'s ion lacks is moved to ωB97M-V's vertical ionisation energy, as is any that lies above that, and the others keep Hartree–Fock's energies, which are often too deep. The rates depend strongly on those levels, so they're rougher than the peak. It's the total over all the ions that a collision gives, but leaves out excitation followed by autoionisation. Orbitals of like energies are listed together. Atoms beyond Ne have that basis uncontracted, and SBKJC core potentials, after Huo and Kim (Chem. Phys. Lett. 319, 576). Ionisation from those cores is left out.", "on_G₀W₀'s_levels": "The same sum, on ωB97X-D3(BJ)'s orbitals in that basis, with their binding energies from PySCF's G₀W₀ (density-fitted, by analytic continuation), and with no level moved. Each estimates a band of the photoelectron spectrum, without spin–orbit coupling, though beyond about 20 eV a real band often breaks up into satellites. Levels that DFT puts deeper than 40 eV only keep DFT's energies, and are marked so. A level's make-up is Löwdin's, in the free atoms' orbitals.", "dipole_and_polarisability": "ωB97M-V without its VV10 term, in PySCF, with all electrons in x2c-TZVPPall and diffuse functions. The polarisability is the electronic part alone, from the dipole in small static fields."}, "checks_against_measurements": ["On 1 measured peak cross section of a transition metal's compound, BEB on Hartree–Fock's levels is off by 0.30 Å² (2.0%), but that is too few to judge. BEB on G₀W₀'s levels is off by 9.7%.", "The rates, and the cross sections away from the peak, aren't checked.", "On 23 measured first photoelectron bands of transition metals' compounds (mostly closed shells), G₀W₀ is off by a mean of 0.25 eV (2.6%) and at most 0.7 eV, which passes the limit of 5% that was set beforehand. Their deeper levels aren't checked.", "On 16 measured polarisabilities (of hydrides, halides, three metallocenes and OsO4), ωB97M-V is off by a mean of 0.31 Å³ (3.6%), which passes the limit of 6% that was set beforehand, as do its trends. It had no case like this one, so this counts as unchecked."], "vertical_ionisation_energy_eV": {"ωB97M-V": 10.94, "PBE0-D3(BJ)": 10.48, "r²SCAN-D4": 10.21, "B2GP-PLYP-D3(BJ)": 10.78, "CCSD(T)": 10.8}, "Hartree–Fock_orbitals_[binding_eV,kinetic_eV,electrons]": [[11.8, 26.3, 2, "moved to the ionisation energy"], [12.6, 26.5, 4], [12.8, 24.2, 2], [12.9, 29.9, 4], [13.6, 25.5, 2], [14.4, 26.3, 4], [15.4, 21.3, 2], [15.8, 47.1, 2], [16.3, 29.1, 2], [16.7, 48.1, 4], [17.1, 45.6, 2], [17.7, 56.7, 2], [19.5, 54.1, 2], [22.2, 48.9, 2], [29.7, 16.0, 6], [30.5, 14.6, 2], [35.7, 82.9, 2], [39.4, 71.5, 2], [59.3, 50.3, 6], [99.8, 37.0, 2], [562.1, 794.5, 4]], "BEB_cross_section_Å²": {"12 eV": 0.126, "15 eV": 1.57, "20 eV": 5.69, "30 eV": 11.8, "50 eV": 17.2, "70 eV": 18.5, "100 eV": 18.3, "200 eV": 14.7, "500 eV": 8.76, "1000 eV": 5.34}, "its_peak": {"eV": 78, "Å²": 18.6}, "BEB_rate_coefficient_for_Maxwellian_electrons_m³_per_s": {"kT = 2 eV": {"value": 2.2e-16, "with_the_methods'_highest_and_lowest_ionisation_energies": [2.2e-16, 2.6e-16]}, "kT = 3 eV": {"value": 2.4e-15, "with_the_methods'_highest_and_lowest_ionisation_energies": [2.4e-15, 2.6e-15]}, "kT = 5 eV": {"value": 1.9e-14, "with_the_methods'_highest_and_lowest_ionisation_energies": [1.9e-14, 2e-14]}, "kT = 10 eV": {"value": 1.2e-13, "with_the_methods'_highest_and_lowest_ionisation_energies": [1.2e-13, 1.2e-13]}}, "on_G₀W₀'s_levels": {"G₀W₀_levels_[binding_eV,kinetic_eV,electrons,make-up]": [[10.9, 26.7, 2, "100% Cl 3p"], [11.6, 28.5, 6, "92% Cl 3p"], [11.8, 24.4, 2, "99% Cl 3p"], [11.9, 31.6, 2, "85% Cl 3p"], [12.4, 28.6, 2, "87% Cl 3p"], [13.1, 29.8, 2, "84% Cl 3p"], [13.2, 26.6, 2, "90% Cl 3p"], [13.9, 56.7, 2, "73% O 2p, 21% Cl 3p"], [14.0, 22.4, 2, "70% Cl 3p, 30% W 5d"], [14.7, 29.7, 2, "61% Cl 3p, 31% W 5d"], [14.7, 54.2, 2, "68% O 2p"], [14.9, 47.6, 2, "52% O 2p, 35% W 5d"], [15.1, 36.9, 2, "46% Cl 3p, 23% O 2p"], [15.3, 47.5, 2, "50% O 2p, 29% W 5d"], [17.3, 54.1, 2, "73% O 2p"], [20.7, 49.7, 2, "69% O 2p, 27% H 1s"], [24.9, 16.1, 6, "93% Cl 3s"], [25.5, 14.9, 2, "80% Cl 3s"], [29.5, 84.1, 2, "80% O 2s"], [34.3, 71.9, 2, "70% O 2s, 24% H 1s"], [53.0, 50.1, 6, "97% W 5p", "DFT's"], [88.9, 37.4, 2, "97% W 5s", "DFT's"], [525.2, 793.8, 4, "100% O 1s", "DFT's"]], "BEB_cross_section_Å²": {"12 eV": 0.281, "15 eV": 2.76, "20 eV": 8.0, "30 eV": 15.0, "50 eV": 20.8, "70 eV": 22.0, "100 eV": 21.4, "200 eV": 17.0, "500 eV": 9.98, "1000 eV": 6.05}, "its_peak": {"eV": 74, "Å²": 22.0}, "BEB_rate_coefficient_for_Maxwellian_electrons_m³_per_s": {"kT = 2 eV": 3.7e-16, "kT = 3 eV": 3.7e-15, "kT = 5 eV": 2.7e-14, "kT = 10 eV": 1.5e-13}, "agreement": "Its first level, at 10.89 eV, is within 1% of ωB97M-V's vertical ionisation energy. Its peak is 18% above that on Hartree–Fock's levels, and its rate at kT = 3 eV is 55% above theirs."}, "in_ωB97M-V": {"dipole_moment_D": 3.59, "mean_polarisability_Å³": 17.0}, "atoms_in_ωB97X-D3(BJ)_Å": "W 0.000 0.000 0.000; O -1.371 0.696 -0.632; Cl 0.946 1.799 1.083; Cl 1.424 0.346 -1.750; Cl -0.263 -2.180 -0.694; Cl -0.867 -0.650 2.046; O 1.963 -1.023 0.954; H 1.826 -1.958 1.145; H 2.234 -0.592 1.774", "run_times": ["ωB97X-D3(BJ) relaxations of a neutral species, with its vibrations, and its single points in four functionals and with spin–orbit coupling, and its ions at that structure, its Hartree–Fock orbitals and its dipole in small fields, in PySCF (9 atoms): 1,091 s on 8 vCPUs (AMD EPYC).", "ωB97X-D3(BJ) single points of a neutral and its cation, with the neutral's Hartree–Fock orbitals and G0W0 levels, in PySCF (9 atoms): 210 s on 8 vCPUs (Intel Xeon)."]}